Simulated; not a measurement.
{"material": "amorphous Fe₆₈Si₁₆Zr₁₆", "nominal_atomic_percent": {"Fe": 68.0, "Si": 16.0, "Zr": 16.0}, "how_its_cells_were_made": "The learned potential PET-OMat-S 1.0 cooled 4 melts of about 100 atoms (starting temperature 1800 to 2000 K) at 20 to 22 K/ps, with its pressure corrected to DFT's, to 45% of their starting temperature, and then to 300 K in a few ps. VASP, in r²SCAN at one k-point, with collinear spin from a ferromagnetic start, then relaxed each glass's atoms and volume at 0 K. So fast a quench leaves more disorder than a real glass has, and the composition may really crystallise or unmix.", "cell": "Number 4 of 4. One cell's values scatter about the glass's.", "atoms_in_the_cell": {"Fe": 68, "Si": 16, "Zr": 16}, "structure": {"method": "A learned potential's quench, relaxed in r²SCAN by VASP.", "cubic_cell_side_angstrom": 11.069, "positions_angstrom": {"Fe": [[9.6, 8.8, 8.97], [6.3, 8.27, 4.82], [3.02, 10.57, 10.22], [1.35, 1.07, 3.58], [4.64, 6.55, 5.34], [10.29, 4.56, 6.67], [0.93, 5.15, 5.06], [6.36, 10.04, 6.75], [2.3, 3.12, 4.71], [4.58, 9.3, 8.41], [8.54, 2.5, 3.47], [7.02, 4.55, 10.27], [10.44, 3.04, 1.9], [8.53, 4.31, 8.33], [4.21, 0.24, 6.43], [2.66, 10.25, 4.7], [8.19, 2.63, 1.06], [0.14, 10.67, 8.02], [8.43, 8.34, 6.85], [4.57, 8.7, 10.99], [5.29, 11.02, 10.88], [1.35, 3.43, 6.88], [5.29, 6.83, 9.54], [9.75, 4.54, 10.57], [7.78, 0.35, 2.86], [3.74, 2.57, 6.82], [4.14, 8.16, 3.42], [4.49, 4.4, 10.82], [2.32, 8.44, 0.74], [0.62, 8.27, 7.78], [9.17, 7.01, 10.79], [9.2, 0.24, 9.75], [10.96, 8.11, 1.39], [8.34, 4.94, 1.44], [5.15, 10.36, 4.18], [0.47, 10.31, 2.24], [6.55, 6.55, 2.95], [6.08, 7.52, 7.18], [3.19, 6.33, 10.42], [9.82, 0.68, 1.27], [9.94, 6.41, 8.3], [6.84, 6.92, 0.41], [9.0, 9.4, 0.61], [4.47, 6.8, 1.3], [2.89, 4.59, 8.73], [8.93, 1.21, 5.59], [6.74, 3.99, 3.45], [10.48, 6.98, 6.0], [4.94, 3.6, 4.99], [2.83, 2.52, 2.34], [2.35, 9.95, 7.25], [7.97, 10.06, 4.9], [3.66, 1.85, 0.07], [2.58, 8.44, 9.31], [10.05, 0.67, 3.63], [3.6, 6.94, 7.71], [6.18, 2.2, 10.55], [10.85, 7.39, 3.65], [4.55, 0.56, 8.74], [8.04, 3.51, 5.9], [8.58, 7.69, 4.48], [1.23, 5.93, 7.51], [10.69, 2.15, 10.48], [1.89, 6.52, 2.03], [7.65, 6.61, 8.93], [10.81, 2.74, 4.92], [10.66, 5.63, 1.59], [6.67, 5.59, 5.08]], "Si": [[6.0, 4.77, 1.41], [4.31, 8.92, 6.01], [9.39, 9.5, 2.98], [1.3, 1.26, 0.89], [8.45, 2.56, 9.86], [8.69, 10.63, 7.44], [3.16, 4.91, 6.21], [1.63, 1.07, 6.14], [1.13, 4.27, 2.95], [0.37, 4.15, 8.93], [4.48, 2.85, 9.05], [7.51, 0.33, 0.46], [8.74, 7.23, 2.08], [8.28, 5.97, 6.61], [3.78, 1.35, 4.23], [1.78, 8.67, 3.09]], "Zr": [[5.58, 1.96, 2.09], [1.92, 1.64, 8.93], [1.7, 4.01, 0.33], [3.34, 10.7, 1.92], [10.08, 2.02, 7.71], [7.03, 9.26, 9.55], [10.92, 9.81, 5.4], [5.73, 4.8, 7.56], [3.83, 5.05, 3.22], [6.4, 1.45, 5.04], [0.42, 10.09, 10.55], [2.1, 7.46, 5.42], [0.68, 6.72, 10.23], [6.48, 9.19, 2.04], [6.84, 1.62, 7.96], [9.32, 5.1, 4.01]]}}, "density": {"method": "The volume that VASP's r²SCAN gave after the learned potential's quench.", "known_error": "Against 31 measured amorphous metals it was 3% high on average, and its root-mean-square error in a change was 9%.", "g_per_cm3": 6.99}}